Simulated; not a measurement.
{"formula": "C10H10N5O6V", "space_group": "P-1", "property": "Bader charges", "method": {"name": "r²SCAN+rVV10, with Bader's analysis of the density", "program": "our DFT code", "known_error": "In our tests on over 100 crystals, our DFT code's and VASP's mean charges of an element differed by 0.01 e in the median, and by about 0.3 e at most, in perchlorates, where our DFT code's match a calculation with all the electrons."}, "notes": ["Sites are numbered by element in the order of the structure's list, and are given only where an element's atoms differ by 0.05 e or more.", "A Bader charge is not an oxidation state: in a salt it's usually smaller, and in an alloy it also counts how the atoms share the space.", "Our own script averages the atoms' charges, and gives any maximum of the density on a bond between two like atoms of a non-metal or metalloid to those atoms.", "The remaining notes are on the crystal's structure and ground state.", "In a crystal of molecules, the gap in r²SCAN+rVV10 was typically 35 to 45% narrower than by G₀W₀ in our tests."], "structure": {"cell": {"a": 7.684, "b": 8.076, "c": 12.074, "alpha": 75.02, "beta": 85.2, "gamma": 65.04}, "sites": [["V", "2i", 0.1457, 0.0159, 0.2135], ["C", "2i", 0.2129, 0.8047, 0.4509], ["C", "2i", 0.2321, 0.4119, 0.7675], ["C", "2i", 0.2276, 0.2622, 0.3694], ["C", "2i", 0.2346, 0.975, 0.4626], ["C", "2i", 0.2503, 0.1265, 0.8729], ["C", "2i", 0.253, 0.2917, 0.4746], ["C", "2i", 0.2633, 1.0037, 0.5671], ["C", "2i", 0.4232, 0.3287, 0.7376], ["C", "2i", 0.4266, 0.1566, 0.1054], ["C", "2i", 0.4424, 0.0447, 0.8463], ["O", "2i", 0.0749, 0.8275, 0.7842], ["O", "2i", 0.1486, 0.9121, 0.1141], ["O", "2i", 0.1679, 0.8127, 0.3475], ["O", "2i", 0.2355, 0.6721, 0.5337], ["O", "2i", 0.2469, 0.2001, 0.1267], ["O", "2i", 0.4888, 0.2696, 0.0488], ["N", "2i", 0.1467, 0.312, 0.8358], ["N", "2i", 0.1882, 0.6321, 0.0129], ["N", "2i", 0.2196, 0.1031, 0.3644], ["N", "2i", 0.273, 0.1621, 0.573], ["N", "2i", 0.4724, 0.8536, 0.2206], ["H", "2i", 0.0727, 0.6198, 0.0583], ["H", "2i", 0.1521, 0.695, 0.9268], ["H", "2i", 0.1506, 0.5627, 0.7372], ["H", "2i", 0.1815, 0.0435, 0.9275], ["H", "2i", 0.2214, 0.7217, 0.0457], ["H", "2i", 0.2123, 0.3671, 0.2893], ["H", "2i", 0.2562, 0.423, 0.4795], ["H", "2i", 0.2733, 0.8986, 0.6463], ["H", "2i", 0.3026, 0.5012, 0.0229], ["H", "2i", 0.4913, 0.4108, 0.6815]], "relaxed_in": "r²SCAN+rVV10", "starting_structure": "a measured one from the Crystallography Open Database"}, "values": {"mean_charges_e": {"V": 2.25, "C": 0.8, "O": -1.12, "N": -1.28, "H": 0.29}, "charges_of_unlike_sites_e": {"C1": 1.74, "C2": 0.58, "C3": 0.55, "C4": 0.52, "C5": 0.58, "C6": 0.56, "C7": 0.59, "C8": 0.58, "C9": 1.72, "C10": 0.54, "O1": -0.92, "O2": -0.89, "O3": -1.2, "O4": -1.23, "O5": -1.22, "O6": -1.24, "N1": -1.28, "N2": -1.21, "N3": -1.33, "N4": -1.24, "N5": -1.33, "H1": 0.49, "H2": 0.51, "H3": 0.16, "H4": 0.16, "H5": 0.52, "H6": 0.11, "H7": 0.15, "H8": 0.14, "H9": 0.52, "H10": 0.12}, "mean_basin_volumes_Å3": {"V": 6.8, "C": 8.6, "O": 17.0, "N": 14.8, "H": 4.5}}, "ground_state": {"method": "r²SCAN+rVV10", "program": "our DFT code", "energy_above_hull_meV_per_atom": 200, "magnetic_order": "none"}, "notes_on_the_results": {"notes": ["The basins leave out 4% of the cell, where the density is under 0.001 electrons per bohr³.", "The remaining notes are on the crystal's structure and ground state.", "Its volume ends 5% smaller than in the measured structure from which it began. The calculation leaves out thermal and zero-point expansion."]}, "run_times": {"this_property": ["Our DFT code, r²SCAN+rVV10 single point with Bader charges (64 atoms, 75 k-points): 99 s on 16 vCPUs (Intel Xeon)."]}}